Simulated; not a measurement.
{"series": "The residual resistivity of aluminides with W on sites of the other element, about 6 for each 100 of all the crystal's sites", "what_changes": "the host", "about": "These values are gathered from the members' own records, and the series may have further members that aren't given here. A pair of members is compared in the methods that have both. The methods disagree on it if two put it in opposite orders, each by more than any stated margin, and it's otherwise too close to tell if one is within that margin. Signs are counted likewise. A percentage is null where the mean size is within the margin. Agreement between methods doesn't show that they're right.", "quantities": [{"quantity": "the residual resistivity, in µΩ·cm", "methods_and_checks": ["The Kubo–Greenwood formula on plane-wave DFT in VASP, with our own extrapolation from an added scattering rate η to none, in three random supercells of about 200 sites, with their atoms at rest after relaxations by a learned potential and then PBEsol. The cells' scatter leaves a value unsure by several per cent or more, in all the methods alike, so close members' order is unsure. We didn't calculate whether a crystal would hold so much disorder. We compared about 680 of our results with about 3 defects for each 100 sites, in PBEsol, with the dilute limit by another method and program, which they needn't match exactly. In hosts with ample carriers, about 530 defects with no spin gave a median of 0.99 times that limit, with four fifths between 0.78 and 1.22 times, and all between 0.3 and 2.5. Another 70 weak scatterers, whose limit is under 5 µΩ·cm, gave 0.8 to 2.3 times, and 34 that were run with spin 0.2 to 1.9. In semimetals and other hosts with few carriers, 46 gave 0.1 to 3.3 times. That leaves out the cases that we call unresolved and ten whose guests lay in another place, and no larger amount was compared. The functionals share these errors, so their spread is no bound on them. This method narrowly passed its lab check on crystals. r²SCAN (or PBEsol, for three with moments) was off by a factor of 1.32 on average, where our limit for passing is 1.35, against the measured residual resistivities of 21 crystals with 2 to 26% of vacancies or solutes. It gave 0.6 to 1.3 times the measured value, but 3.5 times for one nitride whose perfect crystal is unstable. It put in the right order all ten pairs that differ only in amount, and whose measured values differ by over 20%. None had interstitials or exchanged atoms, and none was of NiAl, TiN, Ru, Mo, Rh or Ir."], "members": [{"member": "IrAl (CsCl type), with 6.1 for each 100 of all its sites, which is 12% of its Ir sites", "note": "Spin–orbit coupling, which these values lack, raised the resistivity of a lone defect of their sort by 17% in our other runs.", "r²SCAN": 79.7, "PBEsol": 82.4, "LDA": 81.7}, {"member": "RhAl (CsCl type), with 6.1 for each 100 of all its sites, which is 12% of its Rh sites", "r²SCAN": 136.0, "PBEsol": 135.0, "LDA": 132.0}], "agreement": {"margin": 2.0, "all methods": {"on_each_member's_sign": {"agree": 2, "disagree": 0}, "on_each_pair's_order": {"agree": 1, "disagree": 0}}, "PBEsol against r²SCAN": {"on_each_member's_sign": {"agree": 2, "disagree": 0}, "on_each_pair's_order": {"agree": 1, "disagree": 0}, "mean_difference": 0.85, "mean_absolute_difference_as_percent_of_the_mean_size": 1.7, "mean_absolute_difference_in_changes_between_members_as_percent_of_their_mean_size": 6.6}, "LDA against r²SCAN": {"on_each_member's_sign": {"agree": 2, "disagree": 0}, "on_each_pair's_order": {"agree": 1, "disagree": 0}, "mean_difference": -1.0, "mean_absolute_difference_as_percent_of_the_mean_size": 2.8, "mean_absolute_difference_in_changes_between_members_as_percent_of_their_mean_size": 10.7}}}]}